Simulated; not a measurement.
{"formula": "FrOCN", "space_group": "Ima2", "property": "spin–orbit splittings at the band edges", "method": {"name": "r²SCAN with spin–orbit coupling", "program": "dft", "known_error": "In our tests on 11 semiconductors with no atom heavier than tellurium, r²SCAN's split-off energies were typically 5% under the measured ones (in Carrier and Wei, arXiv:cond-mat/0403409), while its gaps are usually too narrow, and its spin splittings have had only one test against measurement (Sakano et al., arXiv:1205.3005)."}, "notes": ["The bands, and so the gap, were made self-consistent with spin–orbit coupling, with no atom moved.", "The remaining notes are on the crystal's structure and ground state.", "Nearly all the compounds of Fr from which the hull is built are copies of like elements' compounds, so a missing competing phase is likelier than usual.", "The gap in r²SCAN is typically 20 to 30% too narrow, by our tests.", "With spin–orbit coupling a gap in r²SCAN is usually too narrow, so it needn't be nearer the real one than the gap without."], "caution": "Some of these results are doubtful; see the notes after them.", "structure": {"cell": {"a": 8.259, "b": 6.593, "c": 6.68}, "sites": [["Fr", "4a", 0, 0, 0], ["C", "4b", 0.25, 0.0018, 0.5014], ["O", "4b", 0.25, 0.1303, 0.3701], ["N", "4b", 0.25, 0.6227, 0.1301]], "relaxed_in": "r²SCAN", "starting_structure": "a guess, made by putting other elements into another crystal's structure, with its cell estimated from like compounds, by learned potentials and a fit to DFT's volumes"}, "values": {"r²SCAN_gap_without_the_coupling_eV": 4.61, "r²SCAN_gap_with_the_coupling_eV": 4.5, "valence_top_at": "Γ", "conduction_bottom_at": "Γ", "valence_spin_splitting_meV": 0, "valence_spin_splitting_coefficient_α_eV_Å": "under 0.05", "conduction_spin_splitting_meV": 0, "conduction_spin_splitting_coefficient_α_eV_Å": 0.05}, "ground_state": {"method": "r²SCAN", "program": "dft", "energy_above_hull_meV_per_atom": 0, "magnetic_order": "none"}, "notes_on_the_results": {"notes": ["Without the coupling, the valence edge at Γ has three levels within 122 meV. With it, the second pair of levels there lies 79 meV lower than the first, and the third 291 meV lower. The closest fit to one threefold level has a split-off energy of 234 meV. That doesn't count as a value, since without the coupling another level lies only 57 meV beyond them, and may be among those pairs.", "Without the coupling, the conduction edge isn't a threefold level that lies clear of the other bands, so it gets no split-off energy.", "Spins at the valence edge: the band's two branches lie within 1 meV of each other. Near Γ they have no splitting that is linear in k, or one with a coefficient under 0.05 eV Å. The fit gives about 0.030, which is too small to be resolved here.", "Spins at the conduction edge: the band's two branches lie within 1 meV of each other. Near Γ they part by 2αk, with a linear coefficient α of 0.05 eV Å along [0 1 0], under 0.05 along [1 0 0], and next to nothing at right angles to both. The spins circle round the point at right angles to k, in Rashba's pattern. Their component along any one axis makes up at most 74% of their squared length, with each direction of k weighted by its splitting squared. Rashba's pattern makes up 94% of the spins' squared length, with the same weights."]}, "run_times": {"this_property": ["r²SCAN+SOC single point with band energies (8 atoms, 4×4×4 k-mesh, with a search for the band edges over many further k-points): 46 s on 16 vCPUs (AMD EPYC)."]}}